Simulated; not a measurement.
{"formula": "Hf9W4Se", "space_group": "P6_3/mmc", "property": "orbital make-up of the electronic states", "method": {"name": "r²SCAN, with Löwdin's projections of the states", "program": "our DFT code", "known_error": "In our tests on 61 crystals, our DFT code and VASP agreed within 0.05 eV on a centre and 1 point on a share nine times in ten, but another choice of orbitals often changes a share by 10 to 60% of itself, and typically moves a centre by 0.1 eV, or by 0.3 for an early metal's d and 0.7 for a metal's p."}, "notes": ["Our DFT code projects the states on free atoms' orbitals, made orthogonal by Löwdin's method, and our own script averages over energy, so counts and shares are approximate.", "A shell's centre is the mean energy of the middle 80% of its filled states, over all its element's atoms, and its marks are the means around their 10% and 90% points. Its count includes its share of the bonds, so a formally empty shell has one too.", "Energies are from the Fermi level, and states are counted down to −17 eV. A shell may have gaps between its marks, so its centre is a mean and needn't be a level. Weight in a distant band can pull a mark far out, and the centre too.", "Densities of states are of both spins, and are converged to about 5%, except beside narrow peaks and in dips. Those at the Fermi level are averaged over about 0.1 eV, so beside a steep edge they take in its tail.", "The rest of the states lies in shells that aren't named, such as most elements' outer s, or in no orbital, as between the atoms. Most metals' empty p shells aren't projected on, so their neighbours' counts and shares take in part of that weight.", "These states are calculated without spin–orbit coupling, which would split Hf 5d, Se 4p and W 5d."], "values": {"filled_shells": {"Hf 5d": {"electrons_per_atom": 3.0, "centre_eV": -1.9, "lower_mark_eV": -4.6, "upper_mark_eV": -0.5}, "W 5d": {"electrons_per_atom": 5.0, "centre_eV": -2.33, "lower_mark_eV": -4.2, "upper_mark_eV": -0.8}, "Se 4p": {"electrons_per_atom": 4.4, "centre_eV": -5.99, "lower_mark_eV": -6.9, "upper_mark_eV": -3.0}}, "states_at_the_fermi_level_per_eV_per_atom": 0.73, "mean_states_per_eV_per_atom_in_ranges_from_the_fermi_level": {"−1.5 to 0 eV": 0.92, "−0.3 to 0 eV": 0.48, "0 to 0.3 eV": 0.86, "0 to 1.5 eV": 0.86}, "shares_at_the_fermi_level_percent": {"Hf 5d": 65, "W 5d": 21, "the rest": 14}, "states_at_the_fermi_level_per_eV_per_atom_of_its_element": {"Hf 5d": 0.74, "W 5d": 0.53, "Se 4p": 0.05}}, "structure": {"cell": {"a": 8.726, "c": 8.628}, "sites": [["Hf", "6h", 0.5441, 0.0882, 0.25], ["Hf", "12k", 0.1932, 0.3864, 0.0481], ["W", "2a", 0, 0, 0], ["W", "6h", 0.8901, 0.7802, 0.25], ["Se", "2c", "1/3", "2/3", 0.25]], "relaxed_in": "r²SCAN", "starting_structure": "a calculated one from the Materials Project"}, "ground_state": {"method": "r²SCAN", "program": "our DFT code", "energy_above_hull_meV_per_atom": 6, "magnetic_order": "none"}, "notes_on_the_results": {"notes": ["Within 1.5 eV of the Fermi level the density of states, per eV and atom and averaged over about 0.1 eV, is highest (1.61) at the lower end of that range. Within 1.5 eV of the Fermi level it is lowest (0.32) at −0.25 eV."]}, "run_times": {"this_property": ["Our DFT code, r²SCAN single point with density of states (28 atoms, 100 k-points, 648-point k-mesh for the density of states): 3.5 min on 16 vCPUs (AMD EPYC)."]}}